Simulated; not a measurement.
{"formula": "CoSb2", "space_group": "Pnnm", "property": "surface energy and work function", "of": {"face": "(1 0 1)", "termination": "Sb, with Co at 0.58 Å beneath it as cut"}, "method": {"name": "r²SCAN on a slab", "program": "dft", "known_error": "In our r²SCAN tests, work functions were 0.2 eV too low on average and up to 0.7 (37 faces of 16 crystals), and five elements' mean surface energies within 21% of measurement; compounds' are untested."}, "notes": ["The slab has no spin, so any moment that Co would take up at the face is left out.", "The surface stress is rough: in our test on one face of a metal, it went from 0.8 to 1.9 N/m with the mesh and the thickness.", "The cut breaks 9.6 Co–Sb (2.55 Å) bonds per nm², for the two new faces together.", "The slab is bare and stoichiometric. A learned potential (PET-OMat) chose its cut and starting positions, from which r²SCAN relaxed it, with its middle held. A reconstruction may have been missed, and no other thickness was tried.", "The values leave out spin–orbit coupling.", "The remaining notes are on the crystal's structure and ground state.", "A real form can lie above another if it is made at high pressure or temperature. DFT can also misrank two forms, as r²SCAN puts rutile above anatase, and hcp Co above bcc.", "r²SCAN puts the magnetic metals Cr, Fe and Co too low in energy beside many of their compounds, so one that has been made can seem unstable, most of all where that element is among its competing phases."], "caution": "Some of these results are doubtful; see the notes after them.", "structure": {"cell": {"a": 5.575, "b": 6.386, "c": 3.391}, "sites": [["Co", "2a", 0, 0, 0], ["Sb", "4g", 0.2006, 0.3581, 0]], "relaxed_in": "r²SCAN", "starting_structure": "a calculated one from the Materials Project", "slab": {"atoms": 30, "thickness_A": 14.5, "surface_cell": {"a": 6.39, "b": 6.52, "gamma": 90.0}}}, "values": {"surface_energy_J_per_m2": 0.88, "work_function_eV": 4.65, "tensile_surface_stress_averaged_over_directions_N_per_m": 0.1, "outer_atoms_move_out_from_slab_middle_A": {"Sb": -0.16}}, "ground_state": {"method": "r²SCAN", "program": "dft", "energy_above_hull_meV_per_atom": 46, "magnetic_order": "none"}, "notes_on_the_results": {"notes": ["Relaxed in a learned potential, the crystal itself gains a little by distorting, which may have lowered this surface energy by up to 0.05 J/m².", "The remaining notes are on the crystal's structure and ground state.", "Another structure of this formula, one from the Materials Project in space group P2_1/c, lies 10 meV per atom below the crystal."]}, "run_times": {"this_property": ["The learned potential PET-OMat, first guess at the structure, which DFT may not use (6 atoms): 11 s on 4 vCPUs (AMD EPYC).", "The learned potential PET-OMat, screening and relaxations of candidate slabs, 3 runs (at most 112 atoms): from 50 s (1 face) to 4.2 min (13 faces) on 16 vCPUs (AMD EPYC), summing to 6.1 min.", "r²SCAN relaxation in a fixed cell, 3 runs (cell with vacuum): from 22 s (12 atoms, 77 k-points, 4 steps) to 59 s (30 atoms, 36 k-points, 5 steps) on 16 vCPUs (AMD EPYC), summing to 2.1 min.", "r²SCAN single point, 5 runs: from 13 s (6 atoms, 1,760 k-points) to 44 s (30 atoms, 81 k-points, cell with vacuum) on 16 vCPUs (AMD EPYC), summing to 2.1 min.", "r²SCAN single point (12 atoms, 160 k-points, cell with vacuum): 57 s on 4 vCPUs (AMD EPYC).", "Together these used 2.8 vCPU-hours.", "These runs were for 3 cuts of its faces together."]}}